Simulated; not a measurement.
{"formula": "Mn3OF5", "space_group": "P-1", "property": "effective masses", "method": {"name": "r²SCAN+U without spin–orbit coupling or phonons, as the bare bands' conductivity masses, averaged over each edge's carriers at 300 K", "program": "The DFT code and BoltzTraP2 26.3.1"}, "notes": ["A carrier's mass is the harmonic mean over directions.", "The distance to the next band is the least at one k-point, among the states within 0.1 eV of the edge.", "A density-of-states mass is that of one band with both spins which would hold as many carriers.", "The moments are held in their order, which a real crystal may have lost at 300 K. Another order, even of nearly the same energy, can halve or double a heavy mass.", "These masses can depend strongly on the U, and with the same U two codes differed by a quarter in one of our tests. Real carriers in such a crystal may hop as small polarons, which are left out.", "Coordinates of k are in the reciprocal axes of the conventional cell.", "The remaining notes are on the crystal's structure and ground state.", "In our tests on five chlorides and bromides, the gap in r²SCAN with a U was up to 1.5 eV too narrow. We have tested no fluoride, whose gap may be several eV too narrow.", "r²SCAN+U can choose the wrong magnetic order, or give one to a crystal that really has none."], "caution": "Some of these results are doubtful; see the notes after them.", "values": {"electron_mass_mₑ": 4.7, "electron_masses_by_direction_mₑ": {"at 22° from [1−11]": 2.5, "at 14° from [10−1]": 4.9, "at 21° from [111]": 30}, "electron_density_of_states_mass_mₑ": 5.2, "effective_density_of_conduction_states_at_300_K_per_cm3": 3e+20, "conduction_bottom_at": "near k = (0.11, 0.21, −0.34)", "distance_to_the_next_conduction_band_of_its_spin_eV": 0.5, "distance_to_the_conduction_bottom_of_the_other_spin_eV": 2.44, "hole_mass_mₑ": 3.2, "hole_masses_by_direction_mₑ": {"at 9° from [1−10]": 1.6, "at 23° from [110]": 5.4, "at 11° from [101]": 7.9}, "hole_density_of_states_mass_mₑ": 3.5, "effective_density_of_valence_states_at_300_K_per_cm3": 1.7e+20, "valence_top_at": "zone-boundary point k = (0.5, 0, 0)", "distance_to_the_next_valence_band_of_its_spin_eV": 0.12, "distance_to_the_valence_top_of_the_other_spin_eV": 0.26}, "structure": {"cell": {"a": 4.797, "b": 5.658, "c": 8.112, "alpha": 87.64, "beta": 89.32, "gamma": 86.64}, "sites": [["Mn", "1a", 0, 0, 0], ["Mn", "1e", 0.5, 0.5, 0], ["Mn", "2i", 0.0004, 0.3363, 0.6637], ["Mn", "2i", 0.4625, 0.8522, 0.6908], ["O", "2i", 0.2871, 0.781, 0.9196], ["F", "2i", 0.1775, 0.9768, 0.2306], ["F", "2i", 0.1898, 0.6418, 0.5697], ["F", "2i", 0.2144, 0.2786, 0.8941], ["F", "2i", 0.315, 0.4696, 0.221], ["F", "2i", 0.3199, 0.1494, 0.549]], "relaxed_in": "r²SCAN+U (U = 1.7 eV on Mn)", "starting_structure": "a calculated one from the Materials Project"}, "ground_state": {"method": "r²SCAN+U", "program": "dft", "energy_above_hull_meV_per_atom": 42, "magnetic_order": "ferrimagnetic"}, "notes_on_the_results": {"notes": ["HSE06 puts the conduction bottom at zone-boundary point k = (0, 0, 0.5), so the electrons' masses may differ from these.", "The gap of these bands, 0.75 eV, is well under HSE06's, 1.60, but HSE06 can overstate the gaps of such compounds, so either may be the nearer.", "The remaining notes are on the crystal's structure and ground state.", "Another structure of this formula, one from the Materials Project in space group C2/m, lies 21 meV per atom below the crystal."], "on_the_method": {"known_error": "We have no test on magnets or on bands as narrow as its electrons' and holes', whose masses depend strongly on the functional and the U, and whose real carriers often hop as small polarons."}}, "run_times": {"this_property": ["r²SCAN+U single point with band energies, 6 runs (18 atoms, 192 k-points, spin-polarised): from 38 s (bands at 1 k-point) to 84 s (bands at 320 k-points) on 16 vCPUs (Intel Xeon), summing to 6.2 min.", "BoltzTraP2, band interpolation and Boltzmann transport (18 atoms, 7 bands, 648 irreducible k-points): 9 s on 4 vCPUs (AMD EPYC).", "Together these used 1.7 vCPU-hours."]}}